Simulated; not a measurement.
{"formula": "Y2RhPt3Si4", "space_group": "P-4m2", "property": "optical response and colour of a metal", "method": {"name": "r²SCAN", "program": "dft", "known_error": "In our tests on 21 metals, its reflectance near 633 nm missed the measured one by 4 percentage points in the median, but by 19 to 28 in copper, TiN and AuAl₂, and in an earlier test by 38 in VN."}, "notes": ["The spectrum is that of independent particles, without local fields or spin–orbit coupling. The free electrons' damping isn't calculated, but taken as 0.1 eV. The transitions between bands are smeared by 0.1 eV, and their lifetimes, which would smooth peaks and dips, are left out.", "A reflectance is a flat surface's at normal incidence, and the colour is that of its mirror reflection in daylight. They and ε are means over polarisations. The film is free-standing and has that mean ε, and the sunlight is AM1.5G. The sphere is far smaller than the wavelength, and a value for a range is a mean over photon energy.", "The lowest plasmon is taken as the first energy at which ε₁ rises through zero with an ε₂ under 2, or under 5 if that zero is sharp. The strongest peak of energy loss can lie far higher. Over 8 eV ε₁ often grazes zero, so the plasmon can be many eV wide, and another zero could have counted. Its energy hasn't been tested against measurement."], "structure": {"cell": {"a": 4.093, "c": 10.063}, "sites": [["Y", "2g", 0, 0.5, 0.2513], ["Rh", "1a", 0, 0, 0], ["Pt", "1b", 0.5, 0.5, 0], ["Pt", "2g", 0, 0.5, 0.6278], ["Si", "1c", 0.5, 0.5, 0.5], ["Si", "1d", 0, 0, 0.5], ["Si", "2g", 0, 0.5, 0.8661]], "relaxed_in": "r²SCAN", "starting_structure": "a calculated one from the Alexandria database"}, "values": {"unscreened_plasma_energy_of_free_electrons_eV": 4.39, "least_unscreened_plasma_energy_over_polarisations_eV": 3.7, "polarisation_of_plasmon_and_onset": "across c", "lowest_plasmon_eV": 18.86, "interband_onset_eV": null, "reflectance_percent": {"450 nm": 42, "550 nm": 43, "633 nm": 49, "650 nm": 50}, "permittivity_at_633_nm": {"ε1": -0.52, "ε2": 13}, "interband_ε2": {"0.5 eV": 33, "0.75 eV": 20, "1 eV": 21, "1.25 eV": 21, "1.5 eV": 19, "2 eV": 12, "3 eV": 11, "5 eV": 8.1}, "plasmonic_quality_−ε1/ε2_at_633_nm": 0.04, "colour_CIELAB": {"L*": 72, "a*": 2, "b*": 3, "C*": 3}, "sunlight_absorbed_by_an_opaque_piece_percent": 47, "daylight_through_a_10_nm_film_percent": 34, "width_of_hyperbolic_range_eV": 0.0, "absorption_of_a_small_sphere_in_water_um2_per_um3": {"400 to 700 nm": 18, "700 to 1350 nm": 7.5}, "mean_interband_ε2_from_800_to_2500_nm": 21}, "ground_state": {"method": "r²SCAN", "program": "dft", "energy_above_hull_meV_per_atom": 0, "magnetic_order": "none"}, "notes_on_the_results": {"notes": ["The free electrons' plasma energy is 4.39 eV (4.7 across c and 3.7 along c). The plasmon is given for light polarised across c, where the crystal conducts best. That polarisation's ε₁ first rises through zero at 1.66 eV, but with an ε₂ of 14 that is too damped to count as a plasmon. The lowest zero that is sharp, or has little loss, is the plasmon at 18.86 eV.", "For light polarised across c, the ε₂ of the transitions between bands is already over 1 at 0.3 eV, the lowest energy that is looked at, so no onset is given. A clear window, in which it stays under 1 just above the plasmon, is looked for only where the plasmon lies under 5 eV.", "At 633 nm, by axis, ε is 3.0 + 13i across c and −7.6 + 14i along c. Depending on the polarisation, it reflects 43% across c and 61% along c, a contrast of 19 points by the unrounded values.", "The absorption of a small sphere of it in water has no strong, clear peak between 0.5 and 5 eV, but rises to 52 μm² per μm³ by 5 eV. The sphere's plasmon needs ε₁ near −3.5 and a small ε₂.", "From 5.32 eV to 6.79 eV, ε₁ is negative for one polarisation and positive for another, and that is the widest of several such stretches. But to count as hyperbolic it has to be larger in size than ε₂ in both, and no such range is 0.05 eV wide. Within that stretch it comes nearest at 5.80 eV, where ε is 1.5 + 6.5i across c and −1.3 + 7.8i along c."]}, "run_times": {"this_property": ["r²SCAN single point with independent-particle optics (10 atoms, 384 k-points, 81 empty bands, k·p interpolation between the k-points): 29 min on 4 vCPUs (AMD EPYC)."]}}